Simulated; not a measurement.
{"formula": "GaCrTaO6", "space_group": "P4_2nm", "property": "magnetic ordering temperature, exchange couplings and magnons", "method": {"name": "r²SCAN+U (U = 1 eV on Cr) fit to collinear orders' energies, with a classical Monte Carlo", "program": "The DFT code and UppASD 6.0.2", "known_error": "On oxides and fluorides with a U it was mostly too low, and came within a quarter of the measured ordering temperature for 7 of 9 in our first test but only 1 of 11 in a second, where it gave 0.1 to 2 times the measured one, and it was far too high for a ferromagnetic iodide."}, "notes": ["These values belong to the calculated collinear order, which may well not be the real one, and another order would have others.", "The couplings are from the energies of collinear orders, with the relaxed crystal held. 14 runs were made, in cells of up to 36 atoms. The k-meshes have 50 to 100 points.", "The Curie–Weiss temperature is much rougher than an ordering temperature, and can have the wrong sign where couplings compete.", "A coupling's neighbours are the number of such pairs that an atom of its first site has, on average.", "With the same couplings, quantum spins S would have mean-field and Curie–Weiss temperatures (S + 1)/S times as large as these classical ones.", "With a U the couplings and magnons may still be too strong. Classical spins order too low, which can hide that in the temperature.", "The values leave out spin–orbit coupling.", "The remaining notes are on the crystal's structure and ground state.", "r²SCAN+U can choose the wrong magnetic order, or give one to a crystal that really has none."], "caution": "The crystal's structure or ground state is in some doubt; see the notes after the results.", "structure": {"cell": {"a": 4.56, "c": 8.979}, "sites": [["Ga", "2a", 0, 0, 0], ["Cr", "2a", 0, 0, 0.3315], ["Ta", "2a", 0, 0, 0.6624], ["O", "4c", 0.1937, 0.1937, 0.1705], ["O", "4c", 0.1968, 0.1968, 0.4971], ["O", "4c", 0.2061, 0.2061, 0.8316]], "relaxed_in": "r²SCAN+U (U = 1 eV on Cr)", "starting_structure": "a calculated one from the Alexandria database"}, "values": {"curie_temperature_K": 14, "mean_field_temperature_K": 19, "curie_weiss_temperature_K": 19, "model_keeps_the_order": true, "magnon_bandwidth_meV": 9.3, "spin_wave_stiffness_meV_Å2": 22, "exchange_stiffness_pJ_per_m": 0.19, "mean_spins_with_what_they_induce_μB": {"Cr": 2.0}, "chief_couplings": [{"pair": "Cr–Cr", "distance_Å": 4.56, "neighbours": 4, "J_meV": 0.31}, {"pair": "Cr–Cr", "distance_Å": 5.53, "neighbours": 4, "J_meV": 0.87}, {"pair": "Cr–Cr", "distance_Å": 5.53, "neighbours": 4, "J_meV": -0.06}, {"pair": "Cr–Cr", "distance_Å": 6.45, "neighbours": 2, "J_meV": 0.21}, {"pair": "Cr–Cr", "distance_Å": 8.98, "neighbours": 2, "J_meV": -0.02}]}, "ground_state": {"method": "r²SCAN+U", "program": "dft", "energy_above_hull_meV_per_atom": 58, "magnetic_order": "ferromagnetic", "kind_of_order_is_decided_in_this_method": false}, "notes_on_the_results": {"notes": ["They are fitted to E = −Σ J e·e over pairs of unit vectors, so a positive J favours parallel spins. There are 5 couplings, out to 9.0 Å, which take in those of longer bonds. The fit has no separate term for 3 bonds within that reach, the shortest at 6.45 Å, so their couplings are either missing or taken in by others. The fit misses the energies by 0.01 meV per spin, where those energies span 4.7 meV per spin.", "All of one atom's couplings add up to: Cr +4.83 meV.", "In the model this order is stable against every small turn, so no spiral, canting or other order lies lower.", "The magnons are from linear spin-wave theory without anisotropy. Their stiffness is the geometric mean of three principal values that run from 19 to 31 meV Å².", "The remaining notes are on the crystal's structure and ground state.", "The magnetic order is undecided, since the lowest states are too close to rank with confidence.", "The gap depends on the order: in r²SCAN+U and on the same k-points, another state, with opposed spins and no net moment, has a gap that is 0.32 eV wider.", "In our tests on oxides of tetravalent or pentavalent Cr, so narrow a gap in r²SCAN with a U was typically a quarter of HSE06's. So it may be several times too narrow, though the only one that we could set against measurement was too wide."]}, "run_times": {"this_property": ["r²SCAN+U single point, 2 runs (18 atoms, 100 k-points, spin-polarised): 33 to 36 s each on 4 vCPUs (AMD EPYC).", "r²SCAN+U single point, 12 runs (36 atoms, spin-polarised): from 19 s (50 k-points) to 46 s (60 k-points) on 16 vCPUs (AMD EPYC), summing to 5.4 min.", "UppASD, classical Heisenberg Monte Carlo temperature scan with the model's ground state and spin waves (2 spins and 16 couplings per cell, supercells of some thousands of spins): 14 s on 16 vCPUs (Intel Xeon).", "Together these used 95 vCPU-minutes."]}}